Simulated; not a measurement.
{"formula": "La3Pd2Ag4", "space_group": "C2/m", "property": "Bader charges", "method": {"name": "r²SCAN, with Bader's analysis of the density", "program": "our DFT code", "known_error": "In our tests on over 100 crystals, our DFT code's and VASP's mean charges of an element differed by 0.01 e in the median, and by about 0.3 e at most, in perchlorates, where our DFT code's match a calculation with all the electrons."}, "notes": ["Sites are numbered by element in the order of the structure's list, and are given only where an element's atoms differ by 0.05 e or more.", "A Bader charge is not an oxidation state: in a salt it's usually smaller, and in an alloy it also counts how the atoms share the space.", "Our own script averages the atoms' charges, and gives any maximum of the density on a bond between two like atoms of a non-metal or metalloid to those atoms.", "Electrons between the atoms, as in an electride, count as an atom's unless the density has a maximum there."], "values": {"mean_charges_e": {"La": 1.51, "Pd": -1.04, "Ag": -0.61}, "charges_of_unlike_sites_e": {"Ag1": -0.64, "Ag2": -0.58}, "mean_basin_volumes_Å3": {"La": 22.8, "Pd": 25.2, "Ag": 24.0}}, "structure": {"cell": {"a": 11.643, "b": 4.431, "c": 9.279, "beta": 116.13}, "sites": [["La", "2a", 0, 0, 0], ["La", "4i", 0.3154, 0, 0.3614], ["Pd", "4i", 0.3917, 0, 0.7332], ["Ag", "4i", 0.0149, 0, 0.3579], ["Ag", "4i", 0.2646, 0, 0.924]], "relaxed_in": "r²SCAN", "starting_structure": "a calculated one from the Alexandria database"}, "ground_state": {"method": "r²SCAN", "program": "our DFT code", "energy_above_hull_meV_per_atom": 39, "magnetic_order": "none"}, "run_times": {"this_property": ["Our DFT code, r²SCAN single point with Bader charges (9 atoms, 480 k-points): 18 s on 16 vCPUs (AMD EPYC)."]}}